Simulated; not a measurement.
{"formula": "Li4PtHgGe2", "space_group": "P-4m2", "property": "relaxed structure and formation energy", "method": {"name": "r²SCAN", "program": "dft", "known_error": "On alloys and other crystals with few anions or none in our tests, it missed measured formation enthalpies by 0.05 eV per atom and volumes by 1.5% on average. Its competing phases and elements may have used any of our builds. Put on one zero, their energies agreed within 0.13 meV per atom in nine of ten, but about one magnetic run in fifty ended in another state."}, "notes": ["A learned potential took the relaxation's first steps, and DFT finished it. No distortion of lower symmetry was looked for, except any that an order of spins or orbitals brings, so the crystal may be unstable against one.", "The values with spin–orbit coupling rest on a further run, with no atom moved. All the others leave it out.", "The hull is built from a list of measured and predicted phases of these elements, in the same method. Most of those were relaxed by a learned potential and then loosely by DFT, which in a few left the potential's cell as it was.", "In our tests the cohesive energies of 22 transition metals missed by 0.4 eV per atom on average, and a compound carries its elements' errors in proportion.", "The states at the Fermi level are averaged over about 0.1 eV.", "A label such as Li1 counts that element's sites, in the structure's order.", "Our list of phases has no other structure of this formula, so none was compared."], "structure": {"cell": {"a": 4.366, "c": 6.282}, "sites": [["Li", "1a", 0, 0, 0], ["Li", "1c", 0.5, 0.5, 0.5], ["Li", "2g", 0, 0.5, 0.234], ["Pt", "1b", 0.5, 0.5, 0], ["Hg", "1d", 0, 0, 0.5], ["Ge", "2g", 0, 0.5, 0.7813]], "relaxed_in": "r²SCAN", "before_relaxation": {"source": "a calculated one from the Open Quantum Materials Database", "space_group": "P-4m2", "cell": {"a": 4.383, "c": 6.35}, "sites": [["Li", "1a", 0, 0, 0], ["Li", "1c", 0.5, 0.5, 0.5], ["Li", "2g", 0, 0.5, 0.2335], ["Pt", "1b", 0.5, 0.5, 0], ["Hg", "1d", 0, 0, 0.5], ["Ge", "2g", 0, 0.5, 0.7804]]}}, "values": {"formation_energy_eV_per_atom": -0.501, "energy_above_hull_meV_per_atom": 0, "cohesive_energy_eV_per_atom": 3.03, "band_gap_eV": 0.0, "states_at_fermi_level_per_eV_per_atom": 0.24, "unenhanced_sommerfeld_coefficient_mJ_per_K2_per_mol_of_atoms": 0.57, "density_g_per_cm3": 7.89, "volume_Å3_per_atom": 14.97, "magnetic_order": "none", "formation_energy_with_spin_orbit_eV_per_atom": -0.511, "band_gap_with_spin_orbit_eV": 0.0, "states_at_fermi_level_with_spin_orbit_per_eV_per_atom": 0.24, "dimensions_of_bonding": 3, "is_polar": false, "nearest_neighbours_Å": {"Li–Ge": 2.58, "Pt–Ge": 2.58, "Li–Li": 2.63, "Li–Hg": 2.75}, "neighbours": {"Li1": "4 Ge at 2.58 Å, 4 Li at 2.63 Å, 4 Pt at 3.09 Å and 2 Hg at 3.14 Å", "Li2": "4 Li at 2.75 Å, 4 Ge at 2.81 Å, 4 Hg at 3.09 Å and 2 Pt at 3.14 Å", "Li3": "4 Li (2 at 2.63 and 2 at 2.75 Å), 2 Pt at 2.63 Å, 2 Hg at 2.75 Å and 5 Ge (1 at 2.84 and 4 at 3.09 Å) [1 more Ge at 3.44 Å]", "Pt": "4 Ge at 2.58 Å and 10 Li (4 at 2.63, 4 at 3.09 and 2 at 3.14 Å)", "Hg": "10 Li (4 at 2.75, 4 at 3.09 and 2 at 3.14 Å) and 4 Ge at 2.81 Å", "Ge": "9 Li at 2.58 to 3.09 Å, 2 Pt at 2.58 Å and 2 Hg at 2.81 Å [1 more Li at 3.44 Å]"}, "lowest_mixture_of_other_formulas": [{"formula": "Li2PtGe", "space_group": "F-43m", "share_of_atoms": 0.5, "formation_energy_eV_per_atom": -0.66, "structure_is_by_analogy": true}, {"formula": "LiGe", "space_group": "I4_1/a", "share_of_atoms": 0.25, "formation_energy_eV_per_atom": -0.302, "structure_is_from": "the Materials Project"}, {"formula": "LiHg", "space_group": "Pm-3m", "share_of_atoms": 0.25, "formation_energy_eV_per_atom": -0.379, "structure_is_from": "the Materials Project"}], "energy_above_that_mixture_meV_per_atom": -1}, "notes_on_the_results": {"notes": ["The formation energy is relative to bcc Li, fcc Pt, solid Hg and diamond Ge.", "No lower state came from starting with parallel or opposed spins."]}, "run_times": {"relaxation_and_ground_state": ["The learned potential PET-MAD, first guess at the structure, which DFT may not use (8 atoms): 12 s on 4 vCPUs (AMD EPYC).", "r²SCAN single point, 8 runs: from 8 s (8 atoms, 256 k-points, light settings) to 23 s (16 atoms, 128 k-points, spin-polarised, light settings) on 4 vCPUs (Intel Xeon), summing to 2.1 min.", "r²SCAN single point (16 atoms, 128 k-points, spin-polarised, light settings): 7 s on 16 vCPUs (Intel Xeon).", "r²SCAN relaxation (8 atoms, 288 k-points, 5 steps): 18 s on 4 vCPUs (Intel Xeon).", "r²SCAN single point with band energies (8 atoms, 392 k-points, bands at 186 k-points): 26 s on 4 vCPUs (Intel Xeon).", "r²SCAN single point with density of states (8 atoms, 245 k-points, 1,960-point k-mesh for the density of states): 14 s on 4 vCPUs (Intel Xeon).", "r²SCAN+SOC single point with density of states (8 atoms, 245 k-points, 1,960-point k-mesh for the density of states): 26 s on 16 vCPUs (Intel Xeon).", "Together these used 22 vCPU-minutes."]}}